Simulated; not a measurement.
{"formula": "MoRh2Al8", "space_group": "Immm", "property": "plasma frequency and Fermi velocity", "method": {"name": "r²SCAN", "program": "The DFT code and BoltzTraP2 26.3.1", "known_error": "In our tests on 28 metals, its plasma frequencies missed the measured ones by 13% in the median and were mostly too high, most of all in the magnets Fe and FeSn, at 1.7 and 2.6 times the measured."}, "notes": ["BoltzTraP2 interpolated the bands from 221 irreducible k-points. The sums over the Fermi surface are at 300 K, without spin–orbit coupling. The plasma frequency is Drude's, unscreened. All electrons are taken to have one mean free path λ, which isn't calculated. Correlations that make electrons heavier are left out.", "These are the figures of the magnetic order that is given, and can change much with that order.", "The remaining notes are on the crystal's structure and ground state.", "r²SCAN can give a metal moments that are too large, or that the real one lacks, and can choose the wrong order."], "caution": "The crystal's structure or ground state is in some doubt; see the notes after the results.", "structure": {"cell": {"a": 4.023, "b": 7.437, "c": 11.055}, "sites": [["Mo", "2a", 0, 0, 0], ["Rh", "4i", 0, 0, 0.2983], ["Al", "4h", 0, 0.1901, 0.5], ["Al", "4j", 0.5, 0, 0.1505], ["Al", "8l", 0, 0.2788, 0.1599]], "relaxed_in": "r²SCAN", "starting_structure": "a calculated one from the Alexandria database"}, "values": {"plasma_frequency_eV": 2.95, "rms_fermi_velocity_1e5_m_per_s": 5.87, "resistivity_times_mean_free_path_1e-16_ohm_m2": 35.1, "lowest_plasma_frequency_eV": 1.52, "highest_plasma_frequency_eV": 4.34, "resistivity_times_mean_free_path_along_best_axis_1e-16_ohm_m2": 16.9, "resistivity_times_mean_free_path_along_worst_axis_1e-16_ohm_m2": 118, "spin_polarisation_of_current_percent": 23}, "ground_state": {"method": "r²SCAN", "program": "dft", "energy_above_hull_meV_per_atom": 23, "magnetic_order": "ferromagnetic", "kind_of_order_is_decided_in_this_method": false}, "notes_on_the_results": {"notes": ["The plasma frequency is 4.34 eV along a, 2.23 along c and 1.52 along b, with a root mean square of 2.95.", "The resistivity times λ is 16.9 × 10⁻¹⁶ Ω m² along a, 55.6 along c and 118 along b, with a harmonic mean of 35.1.", "The mean plasma frequency is 2.32 eV for the majority spin and 1.83 eV for the minority spin, which add in squares. In these sums the two spins have 0.09 and 0.05 states per eV and atom, with root-mean-square velocities of 5.71 and 6.15 × 10⁵ m/s. With one relaxation time, the current's spin polarisation is 23%, in favour of the majority spin.", "The remaining notes are on the crystal's structure and ground state.", "The magnetic order is undecided, since the lowest states are too close to rank with confidence."]}, "run_times": {"this_property": ["r²SCAN single point with band energies, 3 runs (11 atoms, 576 k-points, spin-polarised): from 15 s (bands at 98 k-points) to 19 s (bands at 320 k-points) on 16 vCPUs (AMD EPYC), summing to 50 s.", "BoltzTraP2, band interpolation and Boltzmann transport, 2 runs (11 atoms, 8 bands): 5 s (98 irreducible k-points) and 6 s (221 irreducible k-points) on 4 vCPUs (AMD EPYC).", "Together these used 14 vCPU-minutes."]}}